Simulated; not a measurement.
{"formula": "CdSe", "space_group": "F-43m", "property": "point defect", "of": {"defect": "O on Se's site"}, "method": {"name": "r²SCAN+rVV10 supercell at one k-point, searched from several starting structures in PBEsol, corrected for its size, and set against HSE06's band edges", "program": "VASP 6.6.1, with our DFT code for the band edges and the permittivity, and pydefect 0.10.1 for the correction", "known_error": "This sort of defect wasn't checked systematically, but donors' levels deeper than 0.1 eV were 0.4 eV from measured ones on average, and anion vacancies' 0.6 eV; formation energies were 0.5 eV off for Schottky and Frenkel pairs, nearly all in halides, and a like calculation of neutral oxygen vacancies was 0.8 eV off."}, "notes": ["Charges from +2 to −2 were calculated, in a supercell of 54 atoms whose images lie 12.9 Å apart. There, at one mean-value k-point, away from Γ, VASP relaxed 15 defect structures with PBEsol, and then, with r²SCAN+rVV10, the best at each charge that the defect held. A relaxation stops, often at its first step in the second functional, once it is predicted to gain under 4 meV more in the first or 8 meV in the second, and that gain is counted. One that runs out of steps may have up to 50 meV left. The size correction (after Kumagai and Oba) uses a static permittivity of 9.9.", "O₂ is taken as no richer than at 1000 K and 1 bar, and all else is at 0 K."], "caution": "Some of these results are doubtful; see the notes after them.", "values": {"host_band_gap_eV": 1.52, "stable_charges": [0], "transition_levels": [], "formation_energy_with_fermi_level_at_valence_band_top_eV": {"0": 0.84, "-1": 3.17}, "formation_energy_with_fermi_level_in_mid_gap_eV": 0.84, "growth_for_these_energies": {"favours_the_defect": "most", "chemical_potentials_from_elements_at_0_K_eV": {"O": -2.63, "Se": -1.45}, "in_equilibrium_with": ["solid CdO from the Materials Project"]}}, "structure": {"cell": {"a": 6.101}, "sites": [["Cd", "4a", 0, 0, 0], ["Se", "4c", 0.25, 0.25, 0.25]], "relaxed_in": "r²SCAN+rVV10", "starting_structure": "a calculated one from the Materials Project"}, "ground_state": {"method": "r²SCAN+rVV10", "program": "our DFT code", "energy_above_hull_meV_per_atom": 0, "magnetic_order": "none"}, "notes_on_the_results": {"notes": ["Aligned by the mean electrostatic potential, HSE06's valence-band top lies 0.27 eV below r²SCAN+rVV10's, and its conduction-band bottom 0.24 eV above r²SCAN+rVV10's, whose gap is 1.01 eV with the supercell's settings. Unless it is said below, a deep level stays put while those edges move, so its depth changes by that edge's shift.", "The defect is neutral at every Fermi level, with no level in the gap.", "At a charge of 0, it has 4 Cd at 2.28 Å, where Se had 4 Cd at 2.64 Å.", "With the Fermi level at the valence-band top, the formation energy is 2.14 eV at a charge of +2, 3.05 eV at +1 and 5.82 eV at −2. By these runs those charges are never stable, and in a larger cell the defect may not keep them.", "At a charge of −1, where it isn't stable, the last carriers may be the band's own, which only so small a cell holds near the defect. An electron that might trap itself beside it wasn't sought. Only the nearest neighbours are listed, so longer bonds may be left out.", "The remaining notes are on the crystal's structure and ground state.", "At its size, the gap in r²SCAN+rVV10 is typically 20 to 40% too narrow, by our tests, and can be under half the real one."]}, "run_times": {"this_property": ["Our DFT code, r²SCAN single point, 2 runs (2 atoms): 3 s (6×6×6 k-mesh) and 4 s (9×9×9 k-mesh) on 4 vCPUs (Intel Xeon).", "Our DFT code, r²SCAN single point with band energies, 3 runs (2 atoms): from 3 s (6×6×6 k-mesh, bands at 2 k-points) to 4 s (7×7×7 k-mesh, bands at 4 k-points) on 4 vCPUs, summing to 11 s.", "Our DFT code, HSE06 single point with band energies (2 atoms, 7×7×7 k-mesh, bands at 1 k-point): 12 s on 16 vCPUs (AMD EPYC).", "Our DFT code, r²SCAN DFPT Γ-point phonons, permittivity and Born charges with their ground state (2 atoms, 7×7×7 k-mesh, 10×10×10 k-mesh for the density and further k-points of its own for the field's response): 19 s on 4 vCPUs (AMD EPYC).", "pydefect, finite-size charge corrections, 17 runs: 2 to 3 s each on 4 vCPUs, summing to 47 s.", "Its runs, timed or not, include those on the perfect crystal, and any on an element, but not those behind its hull of competing phases."]}}